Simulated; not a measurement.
{"formula": "Er2Si2O7", "space_group": "C2/m", "property": "relaxed structure and formation energy", "method": {"name": "r²SCAN", "program": "our DFT code", "known_error": "On compounds of trivalent lanthanides with 4f in the core in our tests, it missed measured volumes by 1.5% and five formation enthalpies by 0.1 eV per atom on average. Its competing phases and elements may have used any of our builds. Put on one zero, their energies agreed within 0.13 meV per atom in nine of ten, but about one magnetic run in fifty ended in another state."}, "notes": ["A learned potential took the relaxation's first steps, and DFT finished it. No distortion of lower symmetry was looked for, except any that an order of spins or orbitals brings, so the crystal may be unstable against one.", "The hull is built from a list of measured and predicted phases of these elements, in the same method. Most of those were relaxed by a learned potential and then loosely by DFT, which in a few left the potential's cell as it was.", "A label such as O1 counts that element's sites, in the structure's order.", "Er is calculated as trivalent, with its 4f electrons held in the core, so their moment and levels are left out. Its PAW file is pslibrary's, regenerated with an added f projector that was set by agreement with VASP.", "Holding 4f in the core leaves false steps in formation energy from one lanthanide to the next. In our tests against measurement, and relative to La₂O₃, the sesquioxides in plain r²SCAN are bound too weakly by 0.4 eV for each Pr, 0.25 for Nd and 0.1 for Sm, and too strongly by up to 0.1 for Tb to Er and 0.2 for Tm. Gd's and Lu's, with 4f in the valence, are 0.15 and 0.2 too weak on that scale. The steps are smaller in alloys. The energy above the hull mostly cancels these steps. A frozen 4f shell overstates the lanthanides' contraction. In our r²SCAN tests against measured cells, insulators' volumes were typically 2% too large with Pr or Nd and 1 to 2% too small with Dy to Tm, against 0.5% too large with Y, La or Lu.", "The gap in r²SCAN is usually too narrow, but the 4f levels that are left out, above all Pr's and Tb's, can really lie inside a wide gap, and make the real one narrower still."], "caution": "Some of these results are doubtful; see the notes after them.", "structure": {"cell": {"a": 6.809, "b": 8.89, "c": 4.724, "beta": 101.92}, "sites": [["Er", "4g", 0, 0.3069, 0], ["Si", "4i", 0.2195, 0, 0.4122], ["O", "2c", 0, 0, 0.5], ["O", "4i", 0.3826, 0, 0.7155], ["O", "8j", 0.2366, 0.1505, 0.2209]], "relaxed_in": "r²SCAN", "before_relaxation": {"source": "a calculated one from the Materials Project", "space_group": "C2/m", "cell": {"a": 6.803, "b": 8.888, "c": 4.723, "beta": 101.97}, "sites": [["Er", "4g", 0, 0.3071, 0], ["Si", "4i", 0.2194, 0, 0.4119], ["O", "2c", 0, 0, 0.5], ["O", "4i", 0.3831, 0, 0.7154], ["O", "8j", 0.2363, 0.1507, 0.2204]]}}, "values": {"formation_energy_eV_per_atom": -3.546, "energy_above_hull_meV_per_atom": 0, "band_gap_eV": 5.44, "gap_is_direct": true, "least_direct_gap_eV": 5.44, "density_g_per_cm3": 5.97, "volume_Å3_per_atom": 12.72, "magnetic_order_without_4f_moments": "none", "dimensions_of_bonding": 3, "is_polar": false, "nearest_neighbours_Å": {"Si–O": 1.62, "Er–O": 2.22}, "neighbours": {"Er": "6 O (4 at 2.22 and 2 at 2.29 Å)", "Si": "4 O (1 at 1.62 and 3 at 1.63 Å) [SiO₄ tetrahedron, angles 106 to 112°]", "O1": "2 Si at 1.63 Å (180° apart)", "O2": "1 Si at 1.62 Å and 2 Er at 2.22 Å", "O3": "1 Si at 1.63 Å and 2 Er at 2.22 and 2.29 Å"}, "shortest_distances_of_other_pairs_Å": {"Si–Si": 3.26, "Er–Er": 3.43, "Er–Si": 3.45}, "lowest_mixture_of_other_formulas": [{"formula": "Er2SiO5", "space_group": "C2/c", "share_of_atoms": 0.727, "formation_energy_eV_per_atom": -3.709, "structure_is_from": "the Materials Project"}, {"formula": "SiO2", "space_group": "P3_221", "share_of_atoms": 0.273, "formation_energy_eV_per_atom": -3.021, "structure_is_from": "the Materials Project"}], "energy_above_that_mixture_meV_per_atom": -24}, "measured": ["The measured magnetic order is antiferromagnetic, in a collinear Néel pattern, at 0.32 K, by neutron diffraction, on a powder (Hester et al., arXiv:2011.03579, 2020). The calculation holds the 4f electrons of Er in the core, and so leaves out their moments.", "The measured ordered moment of its Er atoms is 6.61 μB, at 0.32 K, by neutron diffraction, on a powder (Hester et al., arXiv:2011.03579, 2020). The calculation holds the 4f electrons of Er in the core, and so leaves out their moments.", "The measured Néel temperature is 2.3 K, by heat capacity, on a polycrystal (Hester et al., arXiv:2011.03579, 2020). The calculation holds the 4f electrons of Er in the core, and so leaves out their moments.", "The measured isotropic Young's modulus is 182 GPa, at room temperature, by nanoindentation, on a polycrystal (Toher et al., arXiv:2303.02540, 2023). In a magnet, the spins and their domains can soften a measured modulus.", "The measured thermal conductivity of the lattice is 4.6 W/(m K), at room temperature, by steady-state thermoreflectance, on a polycrystal (Toher et al., arXiv:2303.02540, 2023).", "A real order can be non-collinear, or repeat over a longer distance than any of the few arrangements that are calculated.", "Measured: density 5.78 g/cm³ (type C (monoclinic), powder, 293 K, pycnometer).", "Measured: density 5.81 g/cm³ (type C (monoclinic), powder, X-ray density).", "Measured on Er2Si2O7 (P21/c): volume 12.69 Å³/atom (diffraction)."], "notes_on_the_results": {"notes": ["Through its 6 O, Er shares edges with 3 Er, and corners with 6 Si. Through its 4 O, Si shares corners with 6 Er and 1 Si (Si–O–Si 180°).", "The formation energy is relative to hcp Er (taken without spin, though weak 5d moments would lower that metal by about 20 meV per atom in r²SCAN with 4f frozen), diamond Si and O₂ molecules.", "Another structure of this formula, a measured one (COD 9011105) in space group P2_1/c, lies 1 meV per atom above the crystal, which counts as a tie, and has nearly the same volume.", "The relaxed crystal is itself among the listed phases, one from the Materials Project, and the Materials Project or the COD lists a sample in its space group.", "No moments survive from a start with parallel spins.", "The band gap is direct, at Γ."]}, "run_times": {"relaxation_and_ground_state": ["Our DFT code, r²SCAN single point, 2 runs (11 atoms): 6 s (75 k-points, spin-polarised) and 19 s (288 k-points) on 4 vCPUs.", "Our DFT code, r²SCAN relaxation (11 atoms, 75 k-points, 5 steps): 5 s on 4 vCPUs (AMD EPYC 9R05).", "Our DFT code, r²SCAN single point with band energies, 2 runs (11 atoms, 75 k-points): 5 s (bands at 5 k-points) and 12 s (bands at 114 k-points) on 4 vCPUs.", "Together these used 3.1 vCPU-minutes."]}}